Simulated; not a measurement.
{"formula": "Fr2Sr2BiSb", "space_group": "P4mm", "property": "Bader charges", "method": {"name": "r²SCAN+rVV10, with Bader's analysis of the density", "program": "our DFT code", "known_error": "In our tests on over 100 crystals, our DFT code's and VASP's mean charges of an element differed by 0.01 e in the median, and by about 0.3 e at most, in perchlorates, where our DFT code's match a calculation with all the electrons."}, "notes": ["A Bader charge is not an oxidation state: in a salt it's usually smaller, and in an alloy it also counts how the atoms share the space.", "Our own script averages the atoms' charges, and gives any maximum of the density on a bond between two like atoms of a non-metal or metalloid to those atoms.", "The values leave out spin–orbit coupling.", "The remaining notes are on the crystal's structure and ground state.", "Nearly all the compounds of Fr from which the hull is built are copies of like elements' compounds, so a missing competing phase is likelier than usual.", "Without spin–orbit coupling, the gap in r²SCAN+rVV10 of a compound of Pb, Bi or Po can be far wider than the real one, as it is in PbTe and Bi₂Te₃.", "With spin–orbit coupling a gap in r²SCAN+rVV10 is usually too narrow, so it needn't be nearer the real one than the gap without."], "structure": {"cell": {"a": 5.721, "c": 8.979}, "sites": [["Fr", "1a", 0, 0, 0], ["Fr", "1b", 0.5, 0.5, 0.26], ["Sr", "2c", 0.5, 0, 0.6347], ["Bi", "1a", 0, 0, 0.4354], ["Sb", "1b", 0.5, 0.5, 0.8233]], "relaxed_in": "r²SCAN+rVV10", "starting_structure": "a guess, made by putting other elements into another crystal's structure, with its cell estimated from like compounds, by learned potentials and a fit to DFT's volumes"}, "values": {"mean_charges_e": {"Fr": 0.67, "Sr": 1.34, "Bi": -1.98, "Sb": -2.03}, "mean_basin_volumes_Å3": {"Fr": 51.8, "Sr": 23.7, "Bi": 70.9, "Sb": 68.9}}, "ground_state": {"method": "r²SCAN+rVV10", "program": "our DFT code", "energy_above_hull_meV_per_atom": 1, "magnetic_order": "none"}, "run_times": {"this_property": ["Our DFT code, r²SCAN+rVV10 single point with Bader charges (6 atoms, 150 k-points): 43 s on 4 vCPUs (Intel Xeon)."]}}